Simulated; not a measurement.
{"formula": "Ca5Rh2Au2", "space_group": "Cmce", "property": "Bader charges", "method": {"name": "r²SCAN, with Bader's analysis of the density", "program": "our DFT code", "known_error": "In our tests on over 100 crystals, our DFT code's and VASP's mean charges of an element differed by 0.01 e in the median, and by about 0.3 e at most, in perchlorates, where our DFT code's match a calculation with all the electrons."}, "notes": ["Sites are numbered by element in the order of the structure's list, and are given only where an element's atoms differ by 0.05 e or more.", "A Bader charge is not an oxidation state: in a salt it's usually smaller, and in an alloy it also counts how the atoms share the space.", "Our own script averages the atoms' charges, and gives any maximum of the density on a bond between two like atoms of a non-metal or metalloid to those atoms.", "Electrons between the atoms, as in an electride, count as an atom's unless the density has a maximum there.", "The values leave out spin–orbit coupling."], "structure": {"cell": {"a": 15.305, "b": 7.634, "c": 7.611}, "sites": [["Ca", "4a", 0, 0, 0], ["Ca", "16g", 0.1309, 0.1721, 0.3314], ["Rh", "8f", 0, 0.1211, 0.6197], ["Au", "8d", 0.2066, 0, 0]], "relaxed_in": "r²SCAN", "starting_structure": "a calculated one from the Alexandria database"}, "values": {"mean_charges_e": {"Ca": 1.32, "Rh": -1.83, "Au": -1.46}, "charges_of_unlike_sites_e": {"Ca1": 1.26, "Ca2": 1.33}, "mean_basin_volumes_Å3": {"Ca": 14.7, "Rh": 34.7, "Au": 39.8}}, "ground_state": {"method": "r²SCAN", "program": "our DFT code", "energy_above_hull_meV_per_atom": 52, "magnetic_order": "none"}, "run_times": {"this_property": ["Our DFT code, r²SCAN single point with Bader charges (18 atoms, 200 k-points): 26 s on 16 vCPUs (Intel Xeon)."]}}